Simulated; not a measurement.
{"formula": "AgIn5Se8", "space_group": "P-42m", "property": "point defect", "of": {"defect": "Ni on In's site", "site": ["In", "1b", 0.5, 0.5, 0.5]}, "method": {"name": "DD-RSH-CAM supercell at one k-point, with the atoms held where r²SCAN+rVV10 left them after a search in PBEsol, and corrected for its size", "program": "VASP 6.6.1, with our DFT code for the band gap and the permittivities, and pydefect 0.10.1 for the correction", "known_error": "Only four levels of V to Ni in semiconductors were checked, which were 0.5 eV from measured ones on average and up to 1.2."}, "notes": ["Charges from +1 to −3 were calculated, in a supercell of 56 atoms whose images lie 11.6 Å apart. There, at one mean-value k-point, away from Γ, VASP relaxed 25 defect structures with PBEsol, and then, with r²SCAN+rVV10, the best at each charge that the defect held. A relaxation stops, often at its first step in the second functional, once it is predicted to gain under 4 meV more in the first or 8 meV in the second, and that gain is counted. One that runs out of steps may have up to 50 meV left. The size correction (after Kumagai and Oba) uses a static permittivity of 10.4 to 11.5 by axis. Of two sites it is on the one that is lowest at a charge of −1, by 0.15 eV in PBEsol. Its other charges were started only there, and on another site its levels may differ.", "VASP then ran DD-RSH-CAM on four of the defect's structures and on the perfect cell, with the atoms held. Those are the states that were stable in r²SCAN or might become so, with any other spin that lay lowest in PBEsol but that neither of the two could hold, and the hybrid hasn't tested any other charge. The valence-band top is the perfect cell's highest level, moved by r²SCAN's step from its k-point to the true top, and the gap of 1.5 eV is DD-RSH-CAM's by our DFT code. DD-RSH-CAM's share of exact exchange falls from 100% at short range to 14% at long range, which is the inverse of the crystal's electronic permittivity, and is half way between at 0.4 Å.", "Where Ni has a partly filled d or f shell, its levels are less sure, since its structures and spins come from semilocal functionals, and a hybrid too can misplace such a shell.", "Only the nearest neighbours are listed, so longer bonds may be left out.", "The remaining notes are on the crystal's structure and ground state.", "A real form can lie above another if it is made at high pressure or temperature. DFT can also misrank two forms, as r²SCAN puts rutile above anatase, and hcp Co above bcc.", "r²SCAN+rVV10 puts Cu's and Ag's filled d levels too high, so such a compound's gap is typically 0.6 to 1.1 eV too narrow, and can close."], "caution": "Some of these results are doubtful; see the notes after them.", "structure": {"cell": {"a": 5.799, "c": 11.761}, "sites": [["Ag", "1a", 0, 0, 0], ["In", "1b", 0.5, 0.5, 0.5], ["In", "4m", 0, 0.5, 0.2453], ["Se", "4n", 0.225, 0.225, 0.3883], ["Se", "4n", 0.2754, 0.2754, 0.8836]], "relaxed_in": "r²SCAN+rVV10", "starting_structure": "a measured one from the Crystallography Open Database"}, "values": {"host_band_gap_eV": 1.51, "stable_charges": [0, -1], "further_charges_may_be_stable": true, "transition_levels": [{"charges": "0/-1", "above_valence_band_eV": null, "below_conduction_band_eV": null}]}, "ground_state": {"method": "r²SCAN+rVV10", "program": "our DFT code", "energy_above_hull_meV_per_atom": 6, "magnetic_order": "none"}, "notes_on_the_results": {"notes": ["As the Fermi level rises through the gap, the defect's charge goes from 0 to −1. (0/−1) isn't settled: at a charge of 0, a further hole may well be held like the one before it, but this method can't show by how much. It isn't known whether the defect can turn positive.", "Counting from the valence-band top, the study from r²SCAN+rVV10's energies, in HSE06's gap of 1.2 eV, has (0/−1) not settled.", "At a charge of −1, with two unpaired electrons and 96% of the atoms' spin on one Ni, it has 4 Se at 2.42 Å, where In had 4 Se at 2.61 Å.", "In DD-RSH-CAM some of the charge is in a band at a charge of +1 and 0, so those are left out.", "At a charge of −1, DD-RSH-CAM leaves a force of 0.8 eV/Å, net of any in the perfect cell, on an atom, so that state might gain up to some tenths of an eV by relaxing.", "These further numbers aren't settled. States at a charge of +1 and 0 aren't counted, since some of the charge is in a band. If they are counted, then by DD-RSH-CAM's own states, at +1, 0, −1 and −2, the metastable (0/−1) lies 0.05 eV above the valence-band top, and (+1/−1) lies 0.06 eV above the valence-band top. The energy of so spread a hole depends on the cell. At its one k-point, the perfect crystal's highest filled level lies 0.01 eV below the valence-band top, and the hole gains up to 0.21 eV by exchange with itself.", "The remaining notes are on the crystal's structure and ground state.", "The crystal lies 6 meV per atom above another structure of this formula, one built by analogy with a form of AgIn₅S₈, in space group F-43m."]}, "run_times": {"this_property": ["Our DFT code, r²SCAN DFPT permittivity and Born charges with their ground state (14 atoms, 100 k-points, 405-point k-mesh for the density and further k-points of its own for the field's response): 3.0 min on 16 vCPUs (AMD EPYC).", "Our DFT code, RPA@r²SCAN dielectric matrix at one q-point with its ground state (14 atoms, 2 k-points, 1,650 empty bands, 150 eV screening cutoff): 58 s on 16 vCPUs (AMD EPYC).", "Our DFT code, DD-RSH-CAM single point (14 atoms, 75 k-points): 2.8 min on 16 vCPUs (AMD EPYC).", "Our DFT code, DD-RSH-CAM's screened stand-in single point with band energies (14 atoms, 75 k-points, bands at 2 k-points): 4.2 min on 16 vCPUs (AMD EPYC).", "Our DFT code, r²SCAN single point, 2 runs (14 atoms): 17 s (32 k-points) and 29 s (100 k-points) on 4 vCPUs (AMD EPYC).", "Our DFT code, r²SCAN single point with band energies (14 atoms, 64 k-points, bands at 59 k-points): 21 s on 16 vCPUs (AMD EPYC).", "Our DFT code, r²SCAN single point with band energies (14 atoms, 64 k-points, bands at 14 k-points): 31 s on 4 vCPUs (AMD EPYC).", "Our DFT code, HSE06 single point with band energies (14 atoms, 75 k-points, bands at 2 k-points): 4.1 min on 16 vCPUs (AMD EPYC).", "Our DFT code, r²SCAN single point with band energies (14 atoms, 75 k-points, bands at 4 k-points): 15 s on 4 vCPUs (AMD EPYC).", "Our DFT code, r²SCAN DFPT Γ-point phonons, permittivity and Born charges with their ground state (14 atoms, 100 k-points, 405-point k-mesh for the density and further k-points of its own for the field's response): 4.1 min on 16 vCPUs (AMD EPYC).", "pydefect, finite-size charge corrections, 29 runs: 2 to 6 s each on 4 vCPUs (AMD EPYC), summing to 77 s.", "Its runs, timed or not, include those on the perfect crystal, and the semilocal search for the defect's structures."]}}